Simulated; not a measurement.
{"formula": "MgCr5S8", "space_group": "I-4m2", "property": "band gap and magnetic moments under pressure", "method": {"name": "r²SCAN, from cells of slightly less and more volume with the shape and atoms relaxed, at 0 K", "program": "dft", "known_error": "In our tests of r²SCAN on nine mostly stiff crystals without moments, the gap's dE/d ln V was on average 1.0 eV from the measured one and its dE/dP 7 meV per GPa, though a soft crystal's error per GPa can be many times that, and those tests say nothing of a magnet's slopes."}, "notes": ["The remaining notes are on the crystal's structure and ground state.", "r²SCAN can choose the wrong magnetic order, or give one to a crystal that really has none."], "caution": "The crystal's structure or ground state is in some doubt; see the notes after the results.", "values": {"gap_slope_with_pressure_meV_per_GPa": 32.1, "gap_slope_with_log_volume_eV": -2.67, "least_direct_gap_slope_with_log_volume_eV": -2.31, "log_moment_slope_with_log_volume": 0.31, "hydrostatic_bulk_modulus_GPa": 83.1}, "structure": {"cell": {"a": 7.321, "c": 9.638}, "sites": [["Mg", "2a", 0, 0, 0], ["Cr", "2c", 0, 0.5, 0.25], ["Cr", "8i", 0.2509, 0, 0.3752], ["S", "8i", 0.2178, 0, 0.6279], ["S", "8i", 0.2825, 0, 0.1286]], "relaxed_in": "r²SCAN", "starting_structure": "a calculated one from the Alexandria database"}, "ground_state": {"method": "r²SCAN", "program": "dft", "energy_above_hull_meV_per_atom": 19, "band_gap_eV": 0.26, "magnetic_order": "ferromagnetic"}, "notes_on_the_results": {"notes": ["With 1% less and more volume (steps of 0.01 in ln V), and the shape and atoms relaxed, in the same magnetic order, the pressure changes by +0.84 and −0.82 GPa, which is a bulk modulus of 83.1 GPa. Each 1% of volume changes a by 0.16% and c by 0.69%.", "The r²SCAN gap changes by +27 meV when squeezed and by −26 meV when stretched, so dE/d ln V is −2.67 eV and dE/dP is 32.1 meV per GPa.", "The least direct gap changes by +23 meV when squeezed and by −23 meV when stretched, so its dE/d ln V is −2.31 eV and its dE/dP is 27.8 meV per GPa.", "The integral of the spin density's size, which is 1.28 μB per atom, changes by −0.31% when squeezed and by +0.31% when stretched, so d ln m/d ln V is 0.31. The net moment doesn't change.", "The remaining notes are on the crystal's structure and ground state.", "The crystal's relaxation began in space group F-43m with 14 atoms in the primitive cell, and didn't keep that symmetry.", "The gap depends on the magnetic order: on the k-points of the final runs in r²SCAN, an order with opposed spins at +7.7 meV per Cr has a gap about 0.4 eV wider than the given order's.", "Calculated moments can open a gap as narrow as this crystal's in one that is really a metal, as r²SCAN's do in TaSe₂, though a real gap may also be wider."]}, "run_times": {"this_property": ["r²SCAN relaxation in a fixed cell, 7 runs (28 atoms, 72 k-points, spin-polarised): from 33 s (1 step) to 1.7 min (4 steps) on 16 vCPUs (AMD EPYC), summing to 6.8 min.", "r²SCAN single point, 3 runs (14 atoms, 144 k-points, spin-polarised): 24 to 34 s each on 4 vCPUs (AMD EPYC), summing to 83 s.", "r²SCAN single point with band energies, 3 runs (14 atoms, 144 k-points, bands at 63 k-points, spin-polarised): 22 to 23 s each on 16 vCPUs (AMD EPYC), summing to 68 s.", "Together these used 2.2 vCPU-hours."]}}